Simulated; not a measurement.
{"formula": "Ni2TiGa", "space_group": "Fm-3m", "property": "phonon-limited electrical resistivity", "method": {"name": "Harmonic phonons and their coupling to the electrons by linear response in r²SCAN, without spin–orbit coupling, and then the Boltzmann equation, whose result our own script scales to the converged plasma energy", "program": "dft", "known_error": "In our tests it gave 0.35 to 1.6 times the measured resistivities of 37 compounds, and typically 0.85 times."}, "notes": ["The mesh of phonons stands for a supercell 12 Å wide. The electrons' smearing of 0.4 eV, with which the phonons were calculated, can hide a weak charge-density wave. For the sums over the Fermi surface, the phonons and their coupling were interpolated onto a much denser mesh.", "Spin fluctuations are left out, and if they are strong here they would add to the resistivity.", "In our tests on 20 superconductors, λ in r²SCAN was typically 1.5 times the value inferred from experiment."], "caution": "Some of these results are doubtful; see the notes after them.", "values": {"resistivity_300K_microohm_cm": 65, "resistivity_rise_300K_percent_per_K": 0.35, "resistivity_77K_microohm_cm": 13, "resistivity_of_8nm_wire_along_best_of_three_axes_300K_microohm_cm": 74, "current_weighted_mean_free_path_300K_nm": 1.7, "drude_lifetime_300K_fs": 4.7, "electronic_thermal_conductivity_by_wiedemann_franz_300K_W_per_m_K": 11, "plasma_energy_eV": 4.0, "root_mean_square_fermi_speed_1e6_m_per_s": 0.3, "states_of_both_spins_at_fermi_level_per_eV_per_atom": 0.84, "electron_phonon_coupling_lambda": 0.81, "transport_electron_phonon_coupling": 0.95, "phonon_energy_below_which_half_of_the_transport_coupling_lies_meV": 11, "phonon_energy_below_which_half_of_the_resistivity_at_77K_lies_meV": 9.8}, "structure": {"cell": {"a": 5.833}, "sites": [["Ni", "8c", 0.25, 0.25, 0.25], ["Ti", "4a", 0, 0, 0], ["Ga", "4b", 0.5, 0.5, 0.5]], "relaxed_in": "r²SCAN", "starting_structure": "a measured one from the Crystallography Open Database"}, "ground_state": {"method": "r²SCAN", "program": "dft", "energy_above_hull_meV_per_atom": 0, "magnetic_order": "none"}, "notes_on_the_results": {"notes": ["In μΩ cm, the resistivity is 1207 times the transport coupling, λ_tr, over the square of the plasma energy in eV, times 0.98 for how fully 300 K excites the phonons, and times 0.93 for the rest: the current favours the states that scatter least, and the bands change within kT of the Fermi level. The rise with temperature and the value at 77 K are by Ziman's formula, which at 77 K lay 10 to 80% above the full Boltzmann equation in our tests.", "The mean free path is so short that a real crystal's resistivity would begin to saturate, below the value given. The wire is a square one along an edge of the cubic cell, whose walls scatter every electron diffusely. Wires in other directions may differ: in our two tests on cubic metals, they gave up to 7% more in NiAl, and about twice as much in ReO₃.", "The mean free path isn't scaled to the converged plasma energy, and its convergence with the mesh for the Fermi surface wasn't checked. With an eighth of the points on the mesh for the Fermi surface, the resistivity comes out within 1%, and the wire's differs by under 1%. The full mesh's density of states is within 3% of the converged one. The phonons' own mesh wasn't refined. The phonons were calculated directly at none of the wavevectors that would double the primitive cell, so an instability there could be missed."]}, "run_times": {"this_property": ["r²SCAN single point (4 atoms, 6×6×6 k-mesh): 4 s on 4 vCPUs (AMD EPYC).", "r²SCAN relaxation, 2 runs (4 atoms): 6 s (9×9×9 k-mesh, 4 steps) and 12 s (16×16×16 k-mesh, 2 steps) on 4 vCPUs (AMD EPYC).", "r²SCAN DFPT electron–phonon coupling with its ground state, Boltzmann resistivity and Eliashberg equations (4 atoms, 9×9×9 k-mesh, 3×3×3 q-mesh, 24×24×24 fine k- and q-mesh): 7.2 min on 16 vCPUs (AMD EPYC).", "Together these used 1.9 vCPU-hours."]}}